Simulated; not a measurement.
{"material": "amorphous SiO₂/largely crystalline HfO₂ with an oxide layer of 50% Bi and 50% Sn, at 3.6×10¹⁴ cations/cm²", "family": "thinner and thicker dipole layers between amorphous silica and largely crystalline hafnia", "design": {"dopant": "Bi", "codopant": "Sn", "share": 50, "cations": 4}, "added_cations_1e14_per_cm2": {"Bi": 1.81, "Sn": 1.81}, "method": "Learned potentials made this structure. NEP89 quenched the two films, and PET-MAD relaxed them, and then, with every mass set to 25 u, melted the middle of the stack at 5000 K, held it at 3200 K for 4.5 ps, cooled it to 1400 K in 9 ps and then to 100 K, and relaxed it. r²SCAN at 500 eV (PAW, Γ point, dipole correction) then relaxed it for up to 12 steps, towards 0.12 eV/Å. Atoms tagged 0 stayed where the potentials put them, and those tagged 2 moved as one body. The undoped stacks' and crystalline oxides' values were calculated beforehand in the DFT code, with the same PAW files. A threshold shift is the vacuum step of a blank, which is the same stack with a layer of HfO₂, less this stack's. The blank's layer has as many cations as this one. What HSE06 adds to the blank is taken from a blank with eight. No cell was tested for whether bonds still join the silica to the hafnia.", "check_against_measurements": "At this dose the method failed its check. With La, Al and Y, mean shifts from the blank were 0.165 V off, where predicting no shift gives 0.166, though the three came out in the measured order. From the stack with no layer, which wasn't the check's zero, they were 0.05 V off. The measured values were interpolated or scaled from other doses, and the other elements and quantities are unchecked at this one. No measured shift was compared for Bi. No measured shift was compared for Sn.", "limits": "There is no silicon channel, gate metal or fixed charge, and the layer was put at the interface by hand. The potentials have no explicit long-range electrostatics. PET-MAD's energies favour large dipoles more than r²SCAN's do, so it probably exaggerates differences between layers. The slab's free faces can set its gap. The melt's height is fixed by an assumed volume for each oxide, which the added thickness mostly repeats.", "note": "This is one small glass. Its step scatters from glass to glass by 0.6 to 1.2 V, depending on the layer, so only the mean of many is a prediction. A state's shares are as the DFT code divides it among the atoms, and another division would give other shares.", "zero_of_the_shifts": "The blank only adds HfO₂ to HfO₂, which should shift nothing, yet its vacuum step lies 0.21 ± 0.05 V from that of the stack with no layer, for an unknown cause. So the zero of these shifts is unsure by about that much, and those from the blank were mostly more negative than the measured ones. This layer's mean shift is negative from the blank and positive from the stack with no layer, so the calculation doesn't show which way it moves a threshold.", "threshold_shift_of_all_cells_V": {"mean": -0.192, "standard_error": 0.061, "cells": 123, "mean_from_the_stack_with_no_layer": 0.01}, "r2SCAN": {"vacuum_step_hafnia_less_silica_eV": -0.866, "slab_gap_eV": 3.397, "highest_filled_state_shares": {"Si": 0.0, "O": 0.95, "Hf": 0.04, "Sn": 0.0, "Bi": 0.0}, "lowest_empty_state_shares": {"Si": 0.01, "O": 0.44, "Hf": 0.03, "Sn": 0.12, "Bi": 0.4}, "threshold_shift_V": -0.941, "largest_force_left_eV_per_angstrom": 0.059, "dopants": {"Bi": {"effective_coordination_number": 2.96, "oxygen_bond_angstrom": 2.1, "share_of_its_oxygens_on_Si": 0.33, "share_of_its_oxygens_on_Hf": 0.67}, "Sn": {"effective_coordination_number": 5.28, "oxygen_bond_angstrom": 2.053, "share_of_its_oxygens_on_Si": 0.25, "share_of_its_oxygens_on_Hf": 0.83}}, "Si_O_Si_bridges": 44, "oxygens_on_one_Si": 8, "O_O_bonds": 0}, "structure_from_the_learned_potentials": {"cell_angstrom": [10.5, 10.5, 28.0], "elements": "Si O O Si O O Si O O O O O O O O O O O Si Si O Si O O O O Si Si O O Si O O Si Si O Si O Si Si O O O O Si Si O O O O O O O Si Si O O O Si Si Si O O Si O O O Si O O O Si O Hf Hf O Hf O O O Hf O O Hf O O O O O O Hf Hf Hf O O O O Hf O Hf Hf O O Hf Hf O O Hf O Hf Hf O Hf O Hf O Hf O O O O O Hf O O Hf O O O Hf O O O O O O O O O O O Hf O Hf O O O O Sn Sn Bi Bi O O O", "tags": "11011001011100100110111101100100010001010000011110010010001101101000101011122212211221222112121122221112122112222112111122112212112121122122111211111111111", "positions_angstrom": [[5.116, 9.57, 10.962], [3.678, 6.601, 9.841], [6.627, 9.704, 5.394], [0.533, 0.906, 11.21], [8.586, 6.505, 11.519], [6.718, 4.893, 7.588], [4.509, 2.993, 8.301], [5.9, 2.905, 9.138], [7.6, 8.615, 7.686], [2.352, 3.452, 13.274], [5.826, 5.88, 11.514], [6.454, 9.609, 10.045], [5.556, 5.339, 5.25], [1.045, 4.351, 5.911], [3.944, 9.871, 9.895], [8.348, 3.036, 8.251], [1.243, 9.675, 5.525], [7.568, 4.599, 10.181], [10.177, 6.307, 11.144], [0.204, 8.68, 6.301], [4.74, 8.174, 11.685], [0.038, 10.495, 13.991], [5.286, 0.098, 12.173], [0.316, 7.467, 10.191], [4.457, 6.346, 7.37], [10.114, 0.503, 12.47], [4.375, 6.629, 11.318], [7.862, 9.688, 6.471], [9.864, 2.401, 6.214], [10.313, 4.921, 10.255], [4.021, 10.445, 8.41], [7.293, 3.114, 5.803], [2.915, 6.08, 5.277], [0.577, 3.524, 9.826], [3.371, 5.82, 8.433], [4.822, 3.277, 6.721], [7.117, 3.914, 8.831], [0.746, 10.148, 10.203], [1.555, 5.878, 6.167], [7.243, 6.063, 10.759], [3.652, 4.265, 8.85], [3.831, 10.454, 5.29], [1.917, 5.953, 7.748], [3.85, 1.557, 8.5], [6.113, 4.17, 6.249], [2.675, 2.865, 11.76], [7.012, 7.136, 9.593], [0.314, 6.452, 12.635], [0.488, 8.916, 13.774], [1.891, 1.73, 6.143], [5.171, 9.845, 7.429], [4.246, 2.87, 11.434], [8.015, 0.734, 6.959], [0.844, 2.901, 6.648], [0.271, 7.326, 14.07], [9.223, 9.119, 5.793], [2.683, 10.059, 7.575], [0.941, 3.118, 8.261], [10.488, 8.907, 9.506], [7.491, 8.642, 9.28], [2.395, 0.167, 6.088], [3.385, 5.993, 12.386], [9.323, 0.222, 15.02], [8.362, 2.306, 6.78], [2.032, 1.37, 11.684], [4.749, 7.971, 5.371], [0.517, 7.113, 5.91], [4.431, 6.442, 5.756], [8.916, 9.122, 9.83], [0.293, 8.938, 7.908], [10.36, 2.196, 10.451], [5.069, 9.499, 5.83], [10.459, 9.12, 17.054], [6.571, 2.048, 18.581], [9.118, 0.336, 17.037], [3.781, 9.083, 20.93], [4.899, 7.334, 21.219], [6.264, 0.332, 22.691], [4.726, 1.96, 14.115], [3.78, 5.588, 20.93], [4.896, 0.333, 21.216], [1.559, 6.636, 14.821], [7.971, 5.512, 16.994], [7.562, 9.077, 22.32], [3.781, 2.086, 20.928], [2.867, 8.745, 17.734], [9.032, 5.58, 20.931], [6.308, 2.078, 20.733], [8.706, 0.327, 22.741], [7.865, 2.152, 16.947], [9.202, 7.297, 17.038], [2.314, 9.082, 22.323], [1.134, 5.443, 18.625], [3.457, 3.835, 22.743], [3.663, 0.037, 15.548], [5.181, 3.869, 19.118], [8.706, 3.826, 22.74], [4.896, 3.836, 21.216], [8.711, 7.329, 22.747], [7.559, 2.077, 22.317], [2.89, 1.966, 14.896], [7.965, 8.99, 16.893], [2.37, 0.426, 18.846], [2.311, 2.084, 22.318], [4.144, 7.252, 17.192], [1.015, 3.834, 22.692], [9.033, 9.077, 20.93], [1.132, 9.202, 18.628], [5.026, 2.065, 17.277], [10.15, 7.329, 21.222], [10.146, 3.829, 21.217], [1.062, 9.072, 20.739], [7.562, 5.578, 22.32], [10.365, 0.358, 19.015], [6.727, 9.035, 18.574], [3.463, 7.336, 22.749], [1.195, 2.069, 18.55], [7.82, 7.301, 18.768], [5.243, 5.461, 17.111], [5.21, 0.236, 19.104], [6.31, 9.075, 20.735], [6.269, 7.329, 22.693], [3.901, 3.863, 17.498], [2.376, 3.744, 18.823], [6.265, 3.832, 22.691], [2.311, 5.584, 22.322], [2.593, 2.083, 16.899], [1.058, 2.077, 20.735], [10.347, 3.779, 19.092], [9.057, 3.791, 17.425], [6.309, 5.579, 20.734], [4.296, 7.457, 15.17], [1.059, 5.578, 20.737], [7.693, 3.804, 18.907], [10.363, 2.126, 17.056], [3.457, 0.335, 22.741], [9.031, 2.076, 20.927], [5.353, 9.176, 17.0], [1.02, 7.328, 22.698], [1.016, 0.334, 22.692], [7.71, 0.314, 18.668], [6.628, 5.58, 18.589], [5.228, 7.351, 18.986], [10.147, 0.328, 21.217], [9.5, 7.164, 15.043], [0.185, 7.31, 18.964], [3.363, 4.089, 15.483], [1.946, 3.759, 10.651], [2.8, 5.344, 14.106], [3.891, 0.249, 17.56], [5.23, 9.294, 14.832], [5.847, 2.101, 12.462], [1.316, 0.91, 14.407], [10.441, 5.386, 17.073], [2.764, 5.901, 17.606]]}, "structure_after_r2SCAN": {"cell_angstrom": [10.5, 10.5, 28.0], "elements": "Si O O Si O O Si O O O O O O O O O O O Si Si O Si O O O O Si Si O O Si O O Si Si O Si O Si Si O O O O Si Si O O O O O O O Si Si O O O Si Si Si O O Si O O O Si O O O Si O Hf Hf O Hf O O O Hf O O Hf O O O O O O Hf Hf Hf O O O O Hf O Hf Hf O O Hf Hf O O Hf O Hf Hf O Hf O Hf O Hf O O O O O Hf O O Hf O O O Hf O O O O O O O O O O O Hf O Hf O O O O Sn Sn Bi Bi O O O", "tags": "11011001011100100110111101100100010001010000011110010010001101101000101011122212211221222112121122221112122112222112111122112212112121122122111211111111111", "positions_angstrom": [[5.092, 9.492, 10.976], [3.701, 6.593, 9.837], [6.627, 9.704, 5.394], [0.678, 0.793, 11.188], [8.662, 6.415, 11.551], [6.718, 4.893, 7.588], [4.509, 2.993, 8.301], [5.911, 2.886, 9.105], [7.6, 8.615, 7.686], [2.556, 3.272, 13.298], [5.9, 5.967, 11.527], [6.447, 9.432, 10.092], [5.556, 5.339, 5.25], [1.045, 4.351, 5.911], [3.964, 9.85, 9.885], [8.348, 3.036, 8.251], [1.243, 9.675, 5.525], [7.542, 4.53, 10.222], [10.234, 6.182, 11.1], [0.204, 8.68, 6.301], [4.623, 8.134, 11.739], [0.348, 10.172, 13.912], [5.323, 0.014, 12.179], [0.305, 7.375, 10.139], [4.457, 6.346, 7.37], [10.338, 0.309, 12.472], [4.383, 6.566, 11.321], [7.862, 9.688, 6.471], [9.864, 2.401, 6.214], [10.302, 4.813, 10.191], [4.021, 10.445, 8.41], [7.293, 3.114, 5.803], [2.915, 6.08, 5.277], [0.614, 3.434, 9.845], [3.371, 5.82, 8.433], [4.822, 3.277, 6.721], [7.117, 3.914, 8.831], [0.855, 10.038, 10.175], [1.555, 5.878, 6.167], [7.32, 6.023, 10.77], [3.652, 4.265, 8.85], [3.831, 10.454, 5.29], [1.917, 5.953, 7.748], [3.85, 1.557, 8.5], [6.113, 4.17, 6.249], [2.782, 2.797, 11.74], [7.186, 7.029, 9.532], [0.462, 6.196, 12.531], [0.717, 8.596, 13.63], [1.891, 1.73, 6.143], [5.171, 9.845, 7.429], [4.344, 2.802, 11.362], [8.015, 0.734, 6.959], [0.844, 2.901, 6.648], [0.49, 7.017, 13.974], [9.223, 9.119, 5.793], [2.683, 10.059, 7.575], [0.941, 3.118, 8.261], [10.515, 8.843, 9.504], [7.541, 8.579, 9.282], [2.395, 0.167, 6.088], [3.474, 5.774, 12.349], [9.677, -0.176, 14.993], [8.362, 2.306, 6.78], [2.177, 1.286, 11.597], [4.749, 7.971, 5.371], [0.517, 7.113, 5.91], [4.431, 6.442, 5.756], [8.95, 9.116, 9.83], [0.293, 8.938, 7.908], [10.443, 2.071, 10.457], [5.069, 9.499, 5.83], [10.908, 8.603, 16.935], [7.009, 1.538, 18.466], [9.55, -0.176, 16.994], [4.258, 8.551, 20.808], [5.376, 6.802, 21.097], [6.741, -0.2, 22.57], [5.007, 1.916, 14.058], [4.257, 5.056, 20.809], [5.373, -0.199, 21.095], [1.76, 6.359, 14.746], [8.397, 4.989, 16.879], [8.039, 8.545, 22.198], [4.258, 1.553, 20.807], [3.316, 8.275, 17.546], [9.509, 5.048, 20.809], [6.785, 1.545, 20.611], [9.183, -0.205, 22.62], [8.285, 1.636, 16.856], [9.62, 6.792, 16.952], [2.791, 8.55, 22.202], [1.545, 4.936, 18.519], [3.934, 3.303, 22.621], [4.1, -0.354, 15.33], [5.642, 3.356, 18.994], [9.183, 3.294, 22.619], [5.373, 3.304, 21.095], [9.188, 6.797, 22.626], [8.036, 1.545, 22.196], [3.172, 1.707, 14.763], [8.402, 8.512, 16.833], [2.827, -0.076, 18.666], [2.788, 1.552, 22.197], [4.589, 6.735, 17.12], [1.492, 3.302, 22.571], [9.51, 8.545, 20.808], [1.591, 8.682, 18.494], [5.444, 1.556, 17.175], [10.627, 6.797, 21.1], [10.623, 3.297, 21.096], [1.539, 8.54, 20.618], [8.038, 5.046, 22.198], [10.832, -0.171, 18.898], [7.142, 8.533, 18.44], [3.94, 6.804, 22.628], [1.644, 1.565, 18.434], [8.248, 6.788, 18.647], [5.679, 4.96, 16.989], [5.638, -0.338, 18.924], [6.787, 8.543, 20.614], [6.746, 6.797, 22.571], [4.329, 3.363, 17.402], [2.812, 3.243, 18.712], [6.742, 3.3, 22.569], [2.788, 5.052, 22.201], [3.021, 1.634, 16.765], [1.535, 1.545, 20.613], [10.787, 3.263, 18.968], [9.494, 3.273, 17.305], [6.786, 5.047, 20.613], [4.52, 6.766, 15.008], [1.536, 5.046, 20.615], [8.145, 3.287, 18.795], [10.802, 1.618, 16.956], [3.934, -0.197, 22.62], [9.508, 1.544, 20.805], [5.763, 8.606, 16.731], [1.497, 6.796, 22.576], [1.492, -0.198, 22.571], [8.142, -0.191, 18.605], [7.08, 5.054, 18.468], [5.672, 6.856, 18.865], [10.624, -0.204, 21.096], [9.725, 6.794, 14.942], [0.618, 6.801, 18.856], [3.579, 3.783, 15.499], [1.965, 3.701, 10.692], [3.204, 5.208, 14.197], [4.332, -0.25, 17.358], [5.421, 8.716, 14.577], [5.991, 2.008, 12.321], [1.669, 0.527, 14.301], [10.872, 4.89, 16.948], [3.203, 5.475, 17.629]]}, "run_times": ["melt and quench of 2 cells with the learned potential PET-MAD, 64 runs (155 atoms): 1,879 to 5,284 s each on 4 vCPUs (AMD EPYC, Intel Xeon).", "r²SCAN relaxation, 128 runs (155 atoms): 81 to 1,087 s each on 16 vCPUs (AMD EPYC, Intel Xeon).", "HSE06 single point, 4 runs (155 atoms): 502 to 830 s each on 16 vCPUs (AMD EPYC, Intel Xeon)."]}